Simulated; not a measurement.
{"material": "amorphous Ni₅₀Ti₂₈N₂₂", "nominal_atomic_percent": {"N": 22.0, "Ni": 50.0, "Ti": 28.0}, "how_its_cells_were_made": "The learned potential PET-MAD-S 1.6 cooled 6 melts of about 100 atoms (starting temperature 2500 to 2800 K) at 55 to 61 K/ps, with its pressure corrected to DFT's, to 45% of their starting temperature, and then to 300 K in a few ps. VASP, in r²SCAN at one k-point, without spin, then relaxed each glass's atoms and volume at 0 K. Springs keep nitrogen atoms from pairing while a cell is hot, so a real melt might lose that nitrogen as gas. So fast a quench leaves more disorder than a real glass has, and the composition may really crystallise or unmix.", "caution": "Some of these results are doubtful; see the notes after them.", "cell": "Number 6 of 6. One cell's values scatter about the glass's.", "atoms_in_the_cell": {"N": 22, "Ni": 50, "Ti": 28}, "structure": {"method": "A learned potential's quench, relaxed in r²SCAN by VASP.", "cubic_cell_side_angstrom": 10.372, "positions_angstrom": {"N": [[2.77, 8.82, 2.36], [8.56, 6.36, 5.43], [8.53, 2.2, 1.39], [10.04, 1.8, 7.92], [7.22, 1.56, 4.05], [10.16, 8.3, 6.92], [5.49, 3.63, 9.32], [9.76, 4.12, 6.46], [5.89, 1.69, 6.91], [6.69, 4.54, 6.57], [7.45, 4.27, 4.04], [8.36, 4.01, 8.78], [8.2, 0.03, 6.93], [8.31, 9.46, 4.33], [0.51, 0.4, 5.52], [1.24, 7.94, 4.39], [7.87, 7.52, 7.94], [10.24, 2.84, 3.98], [7.46, 1.35, 9.32], [3.33, 2.01, 8.63], [9.52, 9.7, 9.27], [6.54, 4.38, 1.36]], "Ni": [[4.79, 2.2, 1.43], [3.08, 6.93, 2.01], [4.39, 6.36, 5.64], [7.65, 5.49, 2.45], [2.97, 5.93, 7.4], [7.22, 0.87, 0.83], [1.14, 2.51, 0.02], [4.62, 6.86, 8.69], [2.32, 7.87, 8.68], [9.23, 6.95, 3.72], [9.34, 9.39, 0.85], [0.9, 4.75, 0.08], [10.16, 9.17, 4.57], [0.93, 5.93, 8.51], [6.91, 8.92, 0.96], [7.11, 7.28, 9.61], [2.39, 2.46, 2.07], [2.25, 10.29, 6.01], [9.0, 5.47, 9.93], [5.87, 0.69, 2.98], [1.53, 3.79, 3.96], [5.03, 10.34, 0.73], [8.71, 7.19, 1.2], [3.02, 5.91, 10.13], [0.87, 7.16, 0.3], [0.59, 1.06, 3.73], [2.72, 1.82, 4.56], [6.14, 7.71, 7.2], [4.68, 4.64, 1.93], [10.24, 5.58, 1.99], [5.08, 7.48, 0.72], [3.43, 4.0, 5.78], [5.25, 9.02, 9.19], [4.45, 2.99, 3.71], [2.25, 4.78, 1.89], [3.72, 8.38, 6.75], [1.52, 1.51, 8.27], [4.35, 10.34, 4.78], [5.26, 6.64, 3.19], [3.45, 5.25, 3.86], [1.04, 9.68, 9.74], [1.13, 4.91, 6.26], [4.97, 8.89, 2.68], [5.27, 10.14, 7.08], [0.86, 0.59, 1.43], [1.24, 6.14, 3.88], [2.95, 1.01, 0.08], [2.47, 3.7, 8.0], [3.17, 10.1, 8.42], [5.64, 8.35, 5.02]], "Ti": [[10.17, 10.27, 7.28], [3.31, 0.39, 2.6], [7.98, 1.99, 7.56], [3.2, 8.15, 4.23], [0.77, 8.44, 2.42], [10.24, 3.09, 2.0], [7.31, 8.25, 3.08], [9.37, 4.59, 4.57], [7.08, 2.95, 2.6], [3.83, 1.77, 6.67], [3.56, 3.52, 10.19], [1.31, 7.42, 6.27], [9.71, 7.78, 8.78], [6.29, 2.98, 5.24], [10.27, 3.73, 8.42], [7.54, 9.72, 8.7], [6.71, 5.84, 4.97], [5.36, 1.53, 8.98], [0.44, 2.38, 5.89], [8.29, 5.45, 7.31], [8.38, 8.19, 6.08], [6.96, 0.18, 5.37], [9.48, 1.21, 10.01], [5.07, 4.59, 7.6], [3.08, 8.84, 0.37], [8.69, 0.52, 2.93], [5.78, 5.44, 10.32], [7.37, 3.24, 10.23]]}}, "density": {"method": "The volume that VASP's r²SCAN gave after the learned potential's quench.", "known_error": "Against 31 measured amorphous metals it was 3% high on average, and its root-mean-square error in a change was 9%.", "g_per_cm3": 6.82}, "resistivity": {"method": "Calculated by the Kubo–Greenwood formula, in r²SCAN without spin, by our plane-wave PAW DFT code, at 500 eV on a shifted 3×3×3 mesh. The formula's delta function is broadened to a half-width of 0.1 eV at 1/e of its height. The conductivity is averaged over the axes. The structure is VASP's relaxed one, with no thermal motion, so the temperature enters only by the Fermi function. Spin–orbit coupling, localisation beyond the cell, and a real sample's impurities, voids and surfaces are left out.", "known_error": "It narrowly missed our bar on 93 measured amorphous metals with under 40% of Mn, Fe and Co. It was about 10% low on average, and the root-mean-square error of the logarithm was 26% (32% among films), against 53% for one constant. By a split made afterwards, the 71 that are based on transition metals give 21% against 28%, with 83% of clearly different pairs in the right order, where our bar is 85%. All ten that measure over 300 µΩ cm came out at 0.4 to 0.7 of that. Only one of the 93 held nitrogen, and none was a boride or phosphide of an early transition metal.", "at_300_k_microohm_cm": 200.0, "at_other_broadenings_microohm_cm": {"0.05 eV": 212.0, "0.2 eV": 196.0, "0.4 eV": 187.0}, "notes_on_the_results": {"cautions": ["Among the checked alloys that were calculated at 100 to 200 µΩ cm, one constant did as well as this method (22%), so a small difference from another such alloy may not be real."]}}, "density_of_states": {"method": "Our sums over the same levels, in r²SCAN without spin, by our plane-wave PAW DFT code, each broadened by exp(−x²/s²) with s = 0.15 eV, and counting both spins.", "known_error": "It wasn't checked against measurements. A measured Sommerfeld coefficient is larger than the bare one, by the electrons' coupling to vibrations and spins.", "at_the_fermi_level_per_ev_and_atom": 0.69}, "notes_on_the_results": {"caution": ["Some or all of this alloy's cells have partly unmixed, into domains about as wide as a cell. So the values can depend on the cell's size, and needn't be a uniform glass's."]}, "run_times": ["r²SCAN ground state and Kubo–Greenwood sums in our DFT code (100 atoms): 178 s on 16 vCPUs (AMD EPYC)."]}